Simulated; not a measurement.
{"material": "amorphous SiO₂/largely crystalline HfO₂ with an oxide layer of 75% Sr and 25% Eu", "family": "dipole layers between amorphous silica and largely crystalline hafnia", "design": {"dopant": "Eu", "codopant": "Sr", "share": 75}, "added_cations_1e14_per_cm2": {"Eu": 1.81, "Sr": 5.44}, "method": "Learned potentials made this structure. NEP89 quenched the two films, and PET-MAD relaxed them, and then, with every mass set to 25 u, melted the middle of the stack at 5000 K, held it at 3200 K for 4.5 ps, cooled it to 1400 K in 9 ps and then to 100 K, and relaxed it. r²SCAN in VASP at 420 eV (PAW, Γ point, dipole correction) then relaxed it for up to 12 steps, towards 0.12 eV/Å. Atoms tagged 0 stayed where the potentials put them, and those tagged 2 moved as one body. A threshold shift is the vacuum step of a blank, which is the same stack with a layer of HfO₂, less this stack's. The learned potential is poor for open 4f shells, so it melted Y in place of Eu, and only the DFT relaxation tells the two apart. There Eu is trivalent, with its 4f electrons held in the core, so their levels are left out of the gap. Our DFT code has no PAW file of Eu, Gd or Yb with 4f in the core, so VASP calculated these cells. The undoped ones are our DFT code's.", "check_against_measurements": "This method missed its check: for six elements, differences between mean shifts were 0.32 V off, where 0.25 was allowed and predicting no change gives 0.44. That supports a large change's direction, and not its size. The other quantities are unchecked. No measured shift was compared for Eu. Measured with Sr alone, in other stacks: the most negative of five caps of unknown dose (Kirsch et al., Applied Physics Letters, 2008), whose shifts were 0.25 to 0.6 V in size (Sivasubramani et al., VLSI Symposium 2007).", "limits": "There is no silicon channel, gate metal or fixed charge, and the layer was put at the interface by hand. The potentials have no explicit long-range electrostatics. PET-MAD's energies favour large dipoles more than r²SCAN's do, so it probably exaggerates differences between layers. The slab's free faces can set its gap. The melt's height is fixed by an assumed volume for each oxide, which the added thickness mostly repeats.", "note": "This is one small glass. Its step scatters from glass to glass by 0.6 to 1.2 V, depending on the layer, so only the mean of many is a prediction. A state's shares are of its weight inside VASP's PAW spheres, and another division would give other shares.", "zero_of_the_shifts": "The blank only adds HfO₂ to HfO₂, which should shift nothing, yet its vacuum step lies 0.26 ± 0.05 V from that of the stack with no layer, for an unknown cause. So the zero of these shifts is unsure by about that much, and those from the blank were mostly more negative than the measured ones.", "threshold_shift_of_all_cells_V": {"mean": -1.008, "standard_error": 0.083, "cells": 128, "mean_from_the_stack_with_no_layer": -0.743}, "r2SCAN": {"vacuum_step_hafnia_less_silica_eV": -0.647, "slab_gap_eV": 4.013, "highest_filled_state_shares": {"Si": 0.02, "O": 0.97, "Hf": 0.01, "Sr": 0.0, "Eu": 0.0}, "lowest_empty_state_shares": {"Si": 0.0, "O": 0.14, "Hf": 0.86, "Sr": 0.0, "Eu": 0.0}, "threshold_shift_V": -1.435, "largest_force_left_eV_per_angstrom": 0.115, "dopants": {"Eu": {"effective_coordination_number": 5.76, "oxygen_bond_angstrom": 2.336, "share_of_its_oxygens_on_Si": 0.36, "share_of_its_oxygens_on_Hf": 0.64}, "Sr": {"effective_coordination_number": 5.74, "oxygen_bond_angstrom": 2.618, "share_of_its_oxygens_on_Si": 0.5, "share_of_its_oxygens_on_Hf": 0.57}}, "Si_O_Si_bridges": 43, "oxygens_on_one_Si": 10, "O_O_bonds": 0}, "structure_from_the_learned_potentials": {"cell_angstrom": [10.5, 10.5, 29.0], "elements": "Si Si Si O O Si O Si O O O O O Si O Si O Si O O O Si O O Si O O O O O Si Si Si O Si Si O Si O O O O Si O Si O O O O O Si Si O O O Si Si O O O Si O O Si O O O O O O O O Hf O O O Hf O O O O O O O O O O O Hf Hf O O O O Hf O Hf Hf Hf Hf Hf O O O O Hf O Hf O Hf Hf O O O O Hf O O Hf O Hf Hf Hf O O Hf Hf O Hf Hf O O O O Hf O O O O O O O O O Sr O O Sr Eu O Sr Sr O O Sr O O O O Eu Sr", "tags": "10000010011110101010001000001111110011000001101000111111111011110110100012221221221222211111122111212121121212221121112221122111221221211122122111111111111111111", "positions_angstrom": [[2.546, 6.499, 10.983], [4.351, 6.326, 8.723], [2.448, 8.462, 7.875], [2.838, 4.144, 6.034], [7.627, 9.33, 5.177], [5.653, 1.527, 7.624], [5.123, 0.845, 8.964], [7.677, 0.293, 5.871], [6.146, 0.677, 6.305], [1.659, 3.841, 13.842], [5.416, 8.119, 12.803], [3.994, 6.421, 10.3], [4.997, 0.186, 12.695], [7.079, 5.138, 5.977], [5.688, 10.301, 17.836], [1.261, 4.443, 6.284], [2.031, 8.014, 11.452], [0.442, 7.311, 6.225], [4.9, 9.293, 10.501], [1.574, 8.473, 6.491], [0.241, 3.421, 5.483], [9.214, 2.897, 5.8], [7.738, 4.053, 14.046], [8.537, 1.519, 5.14], [8.112, 7.9, 5.807], [5.745, 7.101, 8.565], [7.882, 7.853, 7.428], [10.353, 6.924, 7.676], [9.671, 5.222, 9.729], [7.606, 0.688, 14.016], [0.735, 8.537, 10.538], [10.06, 0.955, 10.866], [8.294, 5.594, 13.831], [1.539, 6.014, 9.825], [7.291, 6.694, 8.417], [4.309, 4.074, 6.713], [0.764, 2.01, 10.984], [5.736, 7.63, 14.358], [3.362, 9.729, 8.222], [4.557, 2.524, 7.025], [8.149, 4.062, 5.415], [8.451, 0.153, 7.289], [8.473, 1.536, 8.157], [0.269, 10.006, 10.892], [4.053, 10.341, 9.583], [7.405, 5.312, 7.569], [1.328, 8.545, 9.054], [3.285, 7.091, 7.789], [7.002, 2.208, 8.227], [9.685, 7.836, 5.372], [5.72, 9.485, 11.936], [9.008, 6.297, 10.78], [7.725, 6.781, 9.951], [4.338, 7.146, 14.964], [9.34, 9.132, 13.69], [8.43, 10.187, 13.002], [2.293, 1.713, 11.521], [9.093, 1.228, 9.616], [2.939, 3.22, 11.42], [4.376, 4.826, 8.147], [2.869, 4.134, 12.786], [7.023, 6.575, 14.326], [4.235, 3.813, 13.571], [0.369, 5.676, 8.732], [0.984, 4.418, 7.904], [2.973, 0.656, 10.466], [10.026, 7.544, 10.876], [9.368, 2.627, 7.397], [6.229, 8.901, 15.294], [7.318, 6.586, 5.242], [1.026, 5.926, 5.647], [5.529, 4.662, 5.787], [1.082, 9.71, 19.721], [3.796, 6.429, 22.037], [6.284, 1.183, 23.796], [3.796, 9.929, 22.039], [6.428, 3.126, 19.801], [6.326, 6.43, 21.839], [1.079, 6.425, 21.86], [5.003, 4.613, 20.196], [6.283, 4.681, 23.794], [3.484, 1.176, 23.857], [5.336, 1.213, 20.096], [8.723, 8.177, 23.86], [1.038, 4.676, 23.817], [6.283, 8.186, 23.789], [9.053, 2.922, 22.045], [5.136, 8.21, 20.228], [6.569, 9.692, 19.595], [1.653, 10.407, 16.65], [8.321, 10.147, 16.791], [10.285, 4.626, 20.222], [3.091, 4.277, 16.458], [6.325, 9.936, 21.835], [2.335, 6.427, 23.44], [5.514, 1.968, 15.269], [0.867, 6.536, 19.611], [9.042, 4.563, 18.422], [10.171, 1.174, 22.34], [9.076, 1.113, 17.995], [7.576, 9.928, 23.424], [2.164, 4.975, 19.364], [1.08, 9.928, 21.859], [7.515, 4.98, 19.746], [2.888, 2.591, 18.935], [2.335, 2.925, 23.44], [0.151, 10.181, 17.987], [10.168, 4.674, 22.342], [4.911, 6.135, 18.073], [7.576, 6.427, 23.427], [2.335, 9.927, 23.44], [9.052, 9.925, 22.043], [7.26, 7.94, 18.802], [2.718, 10.381, 18.66], [6.328, 2.926, 21.837], [1.075, 3.032, 19.69], [3.51, 0.735, 16.427], [8.187, 0.217, 19.51], [7.576, 2.924, 23.426], [3.483, 8.177, 23.856], [4.914, 4.679, 22.321], [3.758, 4.481, 18.298], [6.148, 6.498, 19.631], [1.08, 2.921, 21.858], [3.799, 2.928, 22.041], [6.763, 0.362, 15.805], [4.204, 1.172, 18.312], [10.272, 6.185, 17.985], [4.913, 8.18, 22.318], [4.916, 1.179, 22.32], [2.376, 1.185, 13.03], [1.039, 8.178, 23.817], [8.722, 4.674, 23.858], [1.038, 1.402, 15.602], [10.169, 8.177, 22.342], [7.858, 5.178, 16.996], [0.291, 1.185, 20.157], [8.01, 2.096, 16.399], [1.04, 1.178, 23.817], [8.726, 1.173, 23.859], [10.427, 2.98, 18.04], [9.053, 6.426, 22.048], [3.482, 4.678, 23.855], [10.314, 8.207, 20.267], [9.856, 2.497, 14.342], [9.198, 1.018, 12.236], [7.331, 9.708, 11.83], [1.587, 6.007, 15.225], [6.616, 3.743, 16.019], [8.104, 2.713, 18.927], [6.061, 2.317, 12.853], [8.581, 7.665, 16.441], [5.344, 3.039, 18.011], [9.623, 5.91, 14.665], [2.994, 9.355, 13.485], [8.564, 5.712, 12.196], [2.588, 5.704, 12.375], [1.997, 8.754, 15.692], [2.055, 7.969, 18.994], [3.096, 2.47, 15.089], [4.109, 8.244, 17.238]]}, "structure_after_r2SCAN": {"cell_angstrom": [10.5, 10.5, 29.0], "elements": "Si Si Si O O Si O Si O O O O O Si O Si O Si O O O Si O O Si O O O O O Si Si Si O Si Si O Si O O O O Si O Si O O O O O Si Si O O O Si Si O O O Si O O Si O O O O O O O O Hf O O O Hf O O O O O O O O O O O Hf Hf O O O O Hf O Hf Hf Hf Hf Hf O O O O Hf O Hf O Hf Hf O O O O Hf O O Hf O Hf Hf Hf O O Hf Hf O Hf Hf O O O O Hf O O O O O O O O O Sr O O Sr Eu O Sr Sr O O Sr O O O O Eu Sr", "tags": "10000010011110101010001000001111110011000001101000111111111011110110100012221221221222211111122111212121121212221121112221122111221221211122122111111111111111111", "positions_angstrom": [[2.538, 6.495, 10.98], [4.351, 6.326, 8.723], [2.448, 8.462, 7.875], [2.838, 4.144, 6.034], [7.627, 9.33, 5.177], [5.653, 1.527, 7.624], [5.104, 0.863, 8.964], [7.677, 0.293, 5.871], [6.146, 0.677, 6.305], [1.496, 3.813, 13.757], [5.284, 8.005, 12.721], [3.987, 6.408, 10.296], [4.87, 0.074, 12.676], [7.079, 5.138, 5.977], [5.417, 10.214, 17.757], [1.261, 4.443, 6.284], [2.019, 8.008, 11.441], [0.442, 7.311, 6.225], [4.827, 9.261, 10.445], [1.574, 8.473, 6.491], [0.241, 3.421, 5.483], [9.214, 2.897, 5.8], [7.484, 3.983, 13.93], [8.537, 1.519, 5.14], [8.112, 7.9, 5.807], [5.745, 7.101, 8.565], [7.882, 7.853, 7.428], [10.353, 6.924, 7.676], [9.675, 5.198, 9.735], [7.424, 0.648, 13.967], [0.719, 8.513, 10.529], [9.999, 0.912, 10.893], [8.11, 5.503, 13.788], [1.54, 6.02, 9.808], [7.291, 6.694, 8.417], [4.309, 4.074, 6.713], [0.692, 1.978, 11.026], [5.575, 7.556, 14.293], [3.362, 9.729, 8.222], [4.557, 2.524, 7.025], [8.149, 4.062, 5.415], [8.451, 0.153, 7.289], [8.473, 1.536, 8.157], [0.218, 9.974, 10.849], [4.018, 10.361, 9.574], [7.405, 5.312, 7.569], [1.325, 8.531, 9.048], [3.285, 7.091, 7.789], [7.002, 2.208, 8.227], [9.685, 7.836, 5.372], [5.602, 9.392, 11.9], [8.999, 6.265, 10.79], [7.735, 6.754, 9.939], [4.17, 7.089, 14.898], [9.087, 9.014, 13.725], [8.262, 10.115, 12.995], [2.231, 1.69, 11.522], [9.064, 1.221, 9.621], [2.915, 3.183, 11.447], [4.376, 4.826, 8.147], [2.775, 4.127, 12.802], [6.852, 6.497, 14.272], [4.118, 3.831, 13.644], [0.364, 5.671, 8.737], [0.984, 4.418, 7.904], [2.919, 0.681, 10.424], [10.025, 7.506, 10.886], [9.368, 2.627, 7.397], [6.045, 8.855, 15.189], [7.318, 6.586, 5.242], [1.026, 5.926, 5.647], [5.529, 4.662, 5.787], [0.778, 9.608, 19.637], [3.494, 6.332, 21.928], [5.981, 1.085, 23.688], [3.494, 9.831, 21.93], [6.126, 3.024, 19.706], [6.024, 6.332, 21.731], [0.776, 6.328, 21.752], [4.708, 4.507, 20.111], [5.98, 4.583, 23.685], [3.182, 1.078, 23.748], [5.024, 1.108, 20.009], [8.421, 8.079, 23.751], [0.736, 4.578, 23.708], [5.981, 8.088, 23.681], [8.75, 2.825, 21.936], [4.841, 8.103, 20.124], [6.271, 9.595, 19.518], [1.377, 10.259, 16.601], [8.064, 10.086, 16.753], [9.972, 4.525, 20.121], [2.828, 4.22, 16.434], [6.023, 9.838, 21.727], [2.033, 6.329, 23.331], [5.225, 1.824, 15.192], [0.571, 6.433, 19.528], [8.735, 4.458, 18.343], [9.868, 1.076, 22.231], [8.793, 1.029, 17.961], [7.274, 9.83, 23.316], [1.863, 4.863, 19.318], [0.778, 9.83, 21.75], [7.203, 4.87, 19.652], [2.566, 2.481, 18.815], [2.033, 2.827, 23.331], [-0.136, 10.09, 17.917], [9.865, 4.576, 22.234], [4.644, 5.999, 17.995], [7.274, 6.329, 23.318], [2.033, 9.829, 23.332], [8.75, 9.827, 21.934], [6.963, 7.848, 18.729], [2.422, 10.286, 18.631], [6.025, 2.828, 21.728], [0.772, 2.939, 19.597], [3.241, 0.528, 16.373], [7.87, 0.128, 19.441], [7.273, 2.826, 23.317], [3.181, 8.079, 23.747], [4.612, 4.581, 22.212], [3.465, 4.37, 18.276], [5.862, 6.399, 19.542], [0.778, 2.823, 21.749], [3.496, 2.83, 21.932], [6.532, 0.31, 15.747], [3.906, 1.05, 18.249], [9.982, 6.068, 17.909], [4.611, 8.083, 22.21], [4.613, 1.081, 22.211], [2.325, 1.116, 13.013], [0.737, 8.08, 23.708], [8.42, 4.576, 23.749], [0.768, 1.241, 15.54], [9.866, 8.079, 22.233], [7.555, 5.098, 16.933], [-0.038, 1.097, 20.048], [7.694, 2.042, 16.337], [0.737, 1.08, 23.708], [8.423, 1.075, 23.75], [10.132, 2.897, 17.947], [8.751, 6.328, 21.939], [3.18, 4.58, 23.746], [10.026, 8.098, 20.174], [9.506, 2.423, 14.419], [9.114, 0.897, 12.246], [7.21, 9.632, 11.791], [1.315, 5.939, 15.233], [6.194, 3.763, 15.89], [7.808, 2.621, 18.859], [5.812, 2.256, 12.774], [8.379, 7.606, 16.398], [5.022, 2.919, 17.943], [9.414, 5.753, 14.68], [2.907, 9.263, 13.554], [8.504, 5.68, 12.183], [2.537, 5.684, 12.353], [1.734, 8.594, 15.669], [1.738, 7.862, 18.887], [2.84, 2.354, 15.068], [3.863, 8.138, 17.196]]}, "run_times": ["melt and quench of 2 cells with the learned potential PET-MAD, 64 runs (161 atoms): 1,931 to 5,747 s each on 4 vCPUs (AMD EPYC, Intel Xeon).", "r²SCAN relaxation in VASP, 128 runs (161 atoms): 1,063 to 5,224 s each on 16 vCPUs (AMD EPYC, Intel Xeon).", "HSE06 single point in VASP, 4 runs (161 atoms): 1,303 to 2,457 s each on 16 vCPUs (AMD EPYC, Intel Xeon)."]}